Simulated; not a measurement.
{"formula": "Mg2ZnO3", "space_group": "P-3m1", "property": "surface energy and band edges", "of": {"face": "(1 0 -1 0)", "termination": "O (out of MgO), with Mg (out of MgO) at 0.86 Å and ZnO at 1.73 Å beneath it as cut"}, "method": {"name": "r²SCAN on a slab, with HSE06 for the band edges that are marked so", "program": "dft", "known_error": "In our tests on ten faces, ionisation energies were on average 0.4 eV off in HSE06 and 0.8 in r²SCAN, and up to 1.1 and 1.7 too low (MgO), and seven faces' affinities 0.3 and 0.4 eV off on average, and up to 0.9 and 1.2; the surface energy is untested."}, "notes": ["The band edges are the crystal's own, and leave out the face's states in the gap.", "The cut isn't flat, but goes round some atoms.", "The cut breaks 18.3 Mg–O (2.10 to 2.11 Å) and 18.3 Zn–O (2.13 Å) bonds per nm², for the two new faces together.", "The slab is bare and stoichiometric. A learned potential (PET-OMat) chose its cut and starting positions, from which r²SCAN relaxed it, with its middle held. A reconstruction may have been missed.", "The remaining notes are on the crystal's structure and ground state.", "The gap in r²SCAN is typically 20 to 30% too narrow, by our tests."], "caution": "Some of these results are doubtful; see the notes after them.", "structure": {"cell": {"a": 2.991, "c": 7.307}, "sites": [["Mg", "2d", "1/3", "2/3", 0.3341], ["Zn", "1a", 0, 0, 0], ["O", "1b", 0, 0, 0.5], ["O", "2d", "1/3", "2/3", 0.8283]], "relaxed_in": "r²SCAN", "starting_structure": "a calculated one from the Materials Project", "slab": {"atoms": 42, "thickness_A": 18.1, "surface_cell": {"a": 2.99, "b": 7.31, "gamma": 90.0}}}, "values": {"surface_energy_J_per_m2": 2.12, "ionisation_energy_eV": 7.97, "electron_affinity_eV": 4.08, "ionisation_energy_hse06_eV": 8.85, "electron_affinity_hse06_eV": 3.88, "gap_at_face_eV": 2.02, "filled_surface_states_above_valence_top_eV": 1.65, "empty_surface_states_below_conduction_bottom_eV": 0.23, "tensile_surface_stress_averaged_over_directions_N_per_m": -1.1, "outer_atoms_move_out_from_slab_middle_A": {"O": -0.32}}, "ground_state": {"method": "r²SCAN", "program": "dft", "energy_above_hull_meV_per_atom": 34, "magnetic_order": "none"}, "notes_on_the_results": {"notes": ["The surface stress isn't converged with thickness: a thinner slab gives -1.5 N/m.", "The remaining notes are on the crystal's structure and ground state.", "Learned potentials relaxed some other structures of this formula and put them higher, and DFT didn't calculate them, so one may still be lower."]}, "run_times": {"this_property": ["The learned potential PET-OMat, first guess at the structure, which DFT may not use (6 atoms): 8 s on 4 vCPUs (Intel Xeon).", "The learned potential PET-OMat, screening and relaxations of candidate slabs, 3 runs (at most 128 atoms): from 56 s (1 face) to 3.5 min (13 faces) on 16 vCPUs (AMD EPYC), summing to 5.6 min.", "r²SCAN relaxation in a fixed cell (30 atoms, 12 k-points, cell with vacuum, 4 steps): 21 s on 4 vCPUs (AMD EPYC).", "r²SCAN single point, 2 runs: 6 s (6 atoms, 252 k-points) and 21 s (30 atoms, 21 k-points, cell with vacuum) on 4 vCPUs (AMD EPYC).", "r²SCAN relaxation in a fixed cell, 5 runs (cell with vacuum): from 12 s (30 atoms, 18 k-points, 5 steps) to 43 s (96 atoms, 9 k-points, 5 steps) on 16 vCPUs (AMD EPYC), summing to 1.9 min.", "r²SCAN single point, 5 runs (cell with vacuum): from 9 s (60 atoms, 6 k-points) to 34 s (96 atoms, 12 k-points) on 16 vCPUs (AMD EPYC), summing to 87 s.", "r²SCAN single point, 5 runs: from 8 s (6 atoms, 210 k-points) to 19 s (30 atoms, 21 k-points, cell with vacuum) on 4 vCPUs (AMD EPYC), summing to 70 s.", "r²SCAN single point with band energies, 3 runs (cell with vacuum): from 22 s (42 atoms, 21 k-points, bands at 34 k-points) to 81 s (96 atoms, 12 k-points, bands at 29 k-points) on 16 vCPUs (AMD EPYC), summing to 2.2 min.", "r²SCAN single point with band energies (6 atoms, 147 k-points, bands at 1 k-point): 5 s on 4 vCPUs (AMD EPYC).", "HSE06 single point with band energies (6 atoms, 147 k-points, bands at 3 k-points): 8 s on 16 vCPUs (Intel Xeon).", "HSE06 single point, 3 runs (cell with vacuum): from 19 s (30 atoms, 10 k-points) to 89 s (60 atoms, 6 k-points) on 16 vCPUs (AMD EPYC), summing to 2.3 min.", "Together these used 3.8 vCPU-hours.", "These runs were for 3 cuts of its faces together."]}}